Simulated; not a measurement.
{"material": "amorphous Y₀.₆Ga₀.₄O₁.₅ on Si", "family": "amorphous insulators on silicon, germanium and other cubic channels", "design": {"channel": "Si", "host": "Y", "guest": "Ga", "share": 0.4, "nitrogen": 0}, "what": "one cell of amorphous Y₀.₆Ga₀.₄O₁.₅", "formula": "Ga17Y25O63", "method": "Quenched from the melt with the learned potential PET-MAD, which also gave the vibrations, and relaxed with its cell in r²SCAN (our DFT code). The gap with vibrations is from one snapshot, so its difference from the gap at rest is noisy. A gap is at Γ. It passes over one filled level for every 20 anions, and up to as many empty ones that are spread over fewer than ten atoms. The optical permittivity is from r²SCAN in VASP.", "check_against_measurements": {"summary": "This method failed its check, against internal photoemission from one group on 12 channels and photoemission from seven groups on silicon. Between channels, a change in the insulator's conduction edge over the channel's valence edge was 0.68 eV off (root mean square), where 0.5 was allowed and predicting no change gives 0.70. A change of insulator was 0.69 eV off for electrons, against 0.64, and 0.87 for holes, against 0.92. Without silica, both were about twice as far off as predicting no change. Against internal photoemission, the conduction edges of insulators other than silica lay 0.5 eV too low on silicon, on average, and 0.5 eV too high on germanium. Barriers for holes were 0.7 eV too high on average, and Al₂O₃'s and HfO₂'s on silicon 0.9 to 2.3 eV too high. Nine of the alloy channels weren't compared, SiGe among them. The channel's gap, which the barrier for electrons subtracts, is unchecked, as are the density, the permittivity and the bonds.", "properties": {}}, "caveats": ["By our own rule, a cell is partly crystallised if its cations' strongest Bragg peak is over half a perfect crystal's. Glassy ones have 0.15 to 0.4 of it, and some lie between.", "The hybrid's gaps of these glasses can miss those of real films by about 2 eV either way. Silica's is 9.9 eV against a measured 8.9 (Afanas'ev and Stesmans, 2000)."], "quench_ps": 13.8, "partly_crystallised": false, "density_g_cm3": 4.949, "optical_permittivity_zz": 3.559, "gap_ev": {"r2scan": 3.648, "hse06": 4.687, "dielectric_dependent_pbe0": 5.713, "dielectric_dependent_pbe0_with_vibrations": 5.316}, "cations": {"Ga": {"anions_around": 4.235, "median_bond_angstrom": 1.862}, "Y": {"anions_around": 6.44, "median_bond_angstrom": 2.307}}, "largest_force_left_ev_angstrom": 0.025, "structure_from_learned_potential": {"lattice_angstrom": [[11.412, 0.0, 0.0], [0.0, 11.412, 0.0], [0.0, 0.0, 11.412]], "sites_fractional": [["O", 0.4657, 0.391, 0.5539], ["Ga", 0.2471, 0.1959, 0.1527], ["Y", 0.006, 0.5955, 0.2153], ["Y", 0.673, 0.4686, 0.2107], ["Ga", 0.6751, 0.4272, 0.762], ["Ga", 0.9124, 0.431, 0.4476], ["O", 0.1578, 0.1071, 0.2581], ["O", 0.5163, 0.3971, 0.8111], ["O", 0.7341, 0.107, 0.3333], ["O", 0.9681, 0.8991, 0.6462], ["O", 0.7766, 0.5245, 0.8418], ["O", 0.0465, 0.4786, 0.3742], ["Y", 0.0173, 0.9052, 0.2665], ["Y", 0.8724, 0.167, 0.1923], ["O", 0.4964, 0.6552, 0.4931], ["Y", 0.7855, 0.8894, 0.6864], ["Ga", 0.3857, 0.0597, 0.9817], ["Y", 0.4232, 0.323, 0.378], ["Ga", 0.2239, 0.7312, 0.2961], ["Ga", 0.2923, 0.4763, 0.1532], ["O", 0.1255, 0.1913, 0.5265], ["O", 0.2383, 0.1278, 0.0085], ["O", 0.1229, 0.056, 0.7633], ["O", 0.385, 0.994, 0.8325], ["O", 0.6199, 0.5611, 0.6697], ["Ga", 0.5575, 0.0048, 0.4743], ["Y", 0.909, 0.619, 0.7343], ["O", 0.9553, 0.0182, 0.408], ["O", 0.2123, 0.3452, 0.2012], ["Y", 0.6565, 0.6813, 0.8881], ["O", 0.9531, 0.0151, 0.116], ["O", 0.3258, 0.4665, 0.994], ["Y", 0.6357, 0.8341, 0.2105], ["O", 0.4998, 0.1617, 0.021], ["O", 0.5428, 0.1654, 0.495], ["Y", 0.8554, 0.3956, 0.9871], ["O", 0.3335, 0.1757, 0.6669], ["Y", 0.5129, 0.2446, 0.6779], ["Y", 0.3601, 0.7489, 0.0423], ["O", 0.1803, 0.3968, 0.6959], ["O", 0.602, 0.097, 0.7679], ["O", 0.835, 0.0505, 0.8626], ["O", 0.7286, 0.2596, 0.1086], ["Y", 0.9976, 0.0758, 0.5973], ["Y", 0.3314, 0.9726, 0.255], ["O", 0.2492, 0.886, 0.6635], ["O", 0.0639, 0.7292, 0.3377], ["O", 0.9693, 0.754, 0.1071], ["O", 0.8561, 0.4918, 0.1548], ["Y", 0.72, 0.2557, 0.4586], ["Y", 0.3487, 0.7856, 0.5438], ["O", 0.6909, 0.9115, 0.5003], ["O", 0.4234, 0.4824, 0.2555], ["O", 0.8062, 0.1025, 0.6031], ["Y", 0.582, 0.1431, 0.2068], ["Ga", 0.5208, 0.9574, 0.7467], ["O", 0.019, 0.4748, 0.8596], ["Ga", 0.7992, 0.189, 0.7395], ["Y", 0.1628, 0.541, 0.5292], ["O", 0.3265, 0.5989, 0.6619], ["O", 0.042, 0.9098, 0.9334], ["O", 0.9633, 0.2281, 0.749], ["Y", 0.6907, 0.6392, 0.4915], ["O", 0.702, 0.3125, 0.6462], ["O", 0.6157, 0.4926, 0.0318], ["O", 0.6159, 0.8381, 0.7809], ["O", 0.4124, 0.9304, 0.0757], ["O", 0.8473, 0.7695, 0.8402], ["O", 0.6902, 0.7699, 0.0464], ["O", 0.8147, 0.7125, 0.6018], ["Ga", 0.2349, 0.2801, 0.5983], ["Y", 0.0962, 0.8414, 0.7625], ["Ga", 0.4686, 0.5381, 0.6179], ["Y", 0.2155, 0.5553, 0.8265], ["O", 0.6015, 0.3148, 0.3109], ["O", 0.8128, 0.857, 0.283], ["O", 0.4064, 0.7441, 0.2304], ["O", 0.9694, 0.2523, 0.0441], ["O", 0.9612, 0.4587, 0.6025], ["O", 0.4666, 0.9392, 0.5922], ["O", 0.1986, 0.7237, 0.9272], ["O", 0.7477, 0.2911, 0.8591], ["O", 0.521, 0.9723, 0.3176], ["Ga", 0.2734, 0.0348, 0.719], ["Ga", 0.021, 0.3739, 0.7329], ["Ga", 0.4541, 0.6267, 0.3322], ["Y", 0.6757, 0.137, 0.9535], ["O", 0.3858, 0.1718, 0.2462], ["O", 0.2656, 0.8668, 0.3924], ["O", 0.7609, 0.4703, 0.4247], ["O", 0.1001, 0.6512, 0.6963], ["O", 0.698, 0.0114, 0.1018], ["O", 0.9095, 0.2793, 0.3787], ["Ga", 0.1021, 0.8013, 0.0332], ["Ga", 0.8013, 0.9716, 0.3974], ["O", 0.4622, 0.646, 0.9169], ["O", 0.6206, 0.6442, 0.296], ["Ga", 0.4818, 0.482, 0.9476], ["Y", 0.1058, 0.2716, 0.3571], ["Y", 0.0318, 0.1052, 0.9343], ["Y", 0.8439, 0.8869, 0.0073], ["O", 0.2869, 0.6324, 0.413], ["O", 0.2019, 0.6096, 0.1667], ["O", 0.248, 0.3691, 0.4612], ["O", 0.1954, 0.8497, 0.1592]]}, "structure_after_r2scan": {"lattice_angstrom": [[11.933, 0.221, -0.261], [0.221, 11.184, -0.136], [-0.261, -0.136, 11.114]], "sites_fractional": [["O", 0.4594, 0.3928, 0.5562], ["Ga", 0.2555, 0.1948, 0.1545], ["Y", 0.9259, 0.6589, 0.2536], ["Y", 0.6765, 0.4497, 0.211], ["Ga", 0.6772, 0.4247, 0.775], ["Ga", 0.9042, 0.429, 0.4534], ["O", 0.1648, 0.1209, 0.2601], ["O", 0.5273, 0.3872, 0.8205], ["O", 0.7373, 0.0926, 0.3394], ["O", 0.9646, 0.9022, 0.6551], ["O", 0.7809, 0.5282, 0.8465], ["O", 0.0246, 0.4979, 0.3876], ["Y", 0.0761, 0.9501, 0.2875], ["Y", 0.8608, 0.1544, 0.1975], ["O", 0.4884, 0.6529, 0.4973], ["Y", 0.7884, 0.8972, 0.6949], ["Ga", 0.3924, 0.0576, 0.9778], ["Y", 0.4229, 0.3191, 0.3777], ["Ga", 0.2142, 0.7288, 0.2835], ["Ga", 0.295, 0.4771, 0.1442], ["O", 0.1052, 0.1997, 0.5098], ["O", 0.2479, 0.1219, 0.0069], ["O", 0.1295, 0.059, 0.766], ["O", 0.3912, 0.9995, 0.8202], ["O", 0.6085, 0.5621, 0.6852], ["Ga", 0.5683, 0.9993, 0.4731], ["Y", 0.9095, 0.6205, 0.7428], ["O", 0.9482, 0.0027, 0.41], ["O", 0.2135, 0.3512, 0.186], ["Y", 0.6562, 0.6842, 0.8849], ["O", 0.9665, 0.0042, 0.1331], ["O", 0.3333, 0.4748, 0.9826], ["Y", 0.6242, 0.8026, 0.2126], ["O", 0.5078, 0.1518, 0.0207], ["O", 0.5474, 0.1623, 0.4932], ["Y", 0.8807, 0.4094, 0.995], ["O", 0.3288, 0.1766, 0.6505], ["Y", 0.5086, 0.2421, 0.6761], ["Y", 0.3536, 0.7388, 0.0347], ["O", 0.1678, 0.3943, 0.6855], ["O", 0.6026, 0.0934, 0.7654], ["O", 0.8344, 0.0548, 0.8621], ["O", 0.7207, 0.2664, 0.1221], ["Y", 0.9955, 0.0788, 0.5967], ["Y", 0.3561, 0.9589, 0.246], ["O", 0.2446, 0.891, 0.6508], ["O", 0.0694, 0.7512, 0.3316], ["O", 0.9717, 0.7319, 0.0873], ["O", 0.8475, 0.5021, 0.1643], ["Y", 0.7204, 0.2507, 0.466], ["Y", 0.3476, 0.7927, 0.5338], ["O", 0.6984, 0.908, 0.504], ["O", 0.4186, 0.4768, 0.2557], ["O", 0.8143, 0.1107, 0.6033], ["Y", 0.5878, 0.1369, 0.2094], ["Ga", 0.5221, 0.9569, 0.7394], ["O", 0.0258, 0.4741, 0.8665], ["Ga", 0.8092, 0.1935, 0.7486], ["Y", 0.1655, 0.5521, 0.5213], ["O", 0.3196, 0.5963, 0.6634], ["O", 0.0376, 0.9056, 0.9299], ["O", 0.9673, 0.225, 0.7645], ["Y", 0.679, 0.6313, 0.5078], ["O", 0.6923, 0.3069, 0.6551], ["O", 0.6088, 0.508, 0.0392], ["O", 0.6196, 0.8365, 0.7686], ["O", 0.4167, 0.9197, 0.0639], ["O", 0.8364, 0.773, 0.8446], ["O", 0.6995, 0.7746, 0.0493], ["O", 0.8132, 0.706, 0.6026], ["Ga", 0.2223, 0.2763, 0.5812], ["Y", 0.1061, 0.8415, 0.757], ["Ga", 0.4619, 0.5421, 0.6257], ["Y", 0.209, 0.5474, 0.8227], ["O", 0.5946, 0.3086, 0.317], ["O", 0.8003, 0.8092, 0.2962], ["O", 0.4253, 0.7517, 0.2295], ["O", 0.9682, 0.2476, 0.0634], ["O", 0.9306, 0.4452, 0.6183], ["O", 0.4692, 0.9365, 0.5778], ["O", 0.1952, 0.7236, 0.9167], ["O", 0.7627, 0.2986, 0.8732], ["O", 0.5358, 0.9638, 0.3098], ["Ga", 0.2713, 0.0412, 0.7148], ["Ga", 0.0214, 0.3697, 0.7335], ["Ga", 0.4537, 0.6225, 0.33], ["Y", 0.6771, 0.1486, 0.9528], ["O", 0.3915, 0.1618, 0.2438], ["O", 0.2606, 0.8791, 0.3793], ["O", 0.755, 0.4641, 0.4299], ["O", 0.0928, 0.6474, 0.688], ["O", 0.7249, 0.0268, 0.0989], ["O", 0.9057, 0.2789, 0.3706], ["Ga", 0.0988, 0.7913, 0.0335], ["Ga", 0.8055, 0.9472, 0.394], ["O", 0.4661, 0.6548, 0.9074], ["O", 0.6144, 0.6296, 0.3062], ["Ga", 0.4839, 0.4909, 0.9448], ["Y", 0.0938, 0.2964, 0.3349], ["Y", 0.0328, 0.1017, 0.9401], ["Y", 0.8486, 0.8849, 0.0146], ["O", 0.2839, 0.6384, 0.4067], ["O", 0.2295, 0.6257, 0.1488], ["O", 0.2418, 0.3699, 0.4479], ["O", 0.2003, 0.8546, 0.1493]]}, "run_times": ["r²SCAN and HSE06 on the channel's crystal in our DFT code (8 atoms): 26 s on 16 vCPUs (Intel Xeon).", "melt, quench and vibrations of the glass with PET-MAD, 6 runs (105 atoms): 2,072 to 2,583 s each on 4 vCPUs (AMD EPYC).", "r²SCAN relaxation of the glass in our DFT code, 6 runs (105 atoms): 153 to 570 s each on 16 vCPUs (AMD EPYC, Intel Xeon).", "levels of the glass in our DFT code, once with HSE06 and twice with dielectric-dependent PBE0, 6 runs (105 atoms): 259 to 563 s each on 16 vCPUs (AMD EPYC, Intel Xeon).", "melt and quench of the insulator on the channel with PET-MAD, 10 runs (224 atoms): 663 to 2,727 s each on 16 vCPUs (AMD EPYC, Intel Xeon).", "r²SCAN relaxation of the stack in our DFT code, 10 runs (224 atoms): 128 to 267 s each on 16 vCPUs (AMD EPYC, Intel Xeon)."]}